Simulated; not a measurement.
{"formula": "Cr3Si", "space_group": "Pm-3n", "property": "relaxed structure and ground state", "method": {"name": "PBE", "program": "VASP 6.6.1", "in_general": "The crystal is relaxed with density functional theory in VASP, a plane-wave PAW code, using PBE, a GGA functional, with spin. DFT starts from a learned potential's guess (PET-MAD or PET-OMat) where that lies near the starting structure, and from the starting structure too where the guess goes far. A few collinear magnetic orders are tried wherever a moment survives, and the relaxation keeps the starting symmetry unless such an order lowers it. All this is at 0 K, for perfectly ordered crystals, without zero-point energy, spin–orbit coupling, a Hubbard U or long-range dispersion forces. VASP gives the energies, forces and stresses, and our own optimiser moves the atoms and the cell, with the stress corrected for the finite cutoff."}, "structure": {"cell": {"a": 4.513}, "sites": [["Cr", "6c", 0.25, 0, 0.5], ["Si", "2a", 0, 0, 0]], "relaxed_in": "PBE", "starting_structure": "a measured one from the Crystallography Open Database", "before_relaxation": {"space_group": "Pm-3n", "cell": {"a": 4.555}, "sites": [["Cr", "6c", 0.25, 0, 0.5], ["Si", "2a", 0, 0, 0]]}}, "values": {"volume_Å3_per_atom": 11.49, "density_g_per_cm3": 6.65, "formation_energy_eV_per_atom": -0.34, "band_gap_eV": 0.0, "magnetic_order": "none"}, "measured": ["Measured at an unlisted temperature: a = 4.555 Å (Arkiv foer Kemi, Mineralogi och Geologi, A 11, 1, 1933; COD 1010032). Cells that old were often given in kX units, and so may be 0.2% too short. The relaxed volume is 2.7% smaller."], "notes_on_the_results": {"notes": ["Relaxed Cr₃Si: space group Pm-3n, 8 atoms in the primitive cell, 11.49 Å³ per atom, 6.65 g/cm³", "Neighbours: Cr has 10 Cr (2 at 2.26 and 8 at 2.76 Å) and 4 Si at 2.52 Å. Si has 12 Cr at 2.52 Å [icosahedron]. The shortest Si–Si distance is 3.91 Å.", "Formation energy: −0.340 eV per atom, from antiferromagnetic bcc Cr (space group Im-3m) and Si (space group Fd-3m).", "Magnetism: no moments. No lower state came from starting with parallel or opposed spins.", "Band gap (PBE): none, so it is a metal. The density of states at the Fermi level, averaged over about 0.1 eV, is 0.70 per eV per atom."]}, "run_times": {"this_calculation": ["VASP, PBE single point, 9 runs (8 atoms): from 19 s (500 k-points) to 86 s (256 k-points, spin-polarised, light settings) on 16 vCPUs, summing to 8.1 min.", "VASP, PBE single point, 7 runs (16 atoms, 128 k-points, spin-polarised, light settings): 1.8 to 4.6 min each on 32 vCPUs, summing to 20 min.", "The learned potential PET-OMat, finite-difference Hessian to precondition DFT's relaxation (8 atoms): 7 s on 4 vCPUs (AMD EPYC).", "VASP, PBE relaxation (8 atoms, 256 k-points, 2 steps): 31 s on 16 vCPUs (Intel Xeon).", "VASP, PBE single point with band energies (8 atoms, 500 k-points, bands at 68 k-points): 58 s on 16 vCPUs (AMD EPYC).", "Together these used 13 vCPU-hours."]}}